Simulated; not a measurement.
{"formula": "Y3PdIn3Si2", "space_group": "P-62m", "property": "orbital make-up of the electronic states", "method": {"name": "r²SCAN, with Löwdin's projections of the states", "program": "our DFT code", "known_error": "In our tests on 61 crystals, our DFT code and VASP agreed within 0.05 eV on a centre and 1 point on a share nine times in ten, but another choice of orbitals often changes a share by 10 to 60% of itself, and typically moves a centre by 0.1 eV, or by 0.3 for an early metal's d and 0.7 for a metal's p."}, "notes": ["Our DFT code projects the states on free atoms' orbitals, made orthogonal by Löwdin's method, and our own script averages over energy, so counts and shares are approximate.", "A shell's centre is the mean energy of the middle 80% of its filled states, over all its element's atoms, and its marks are the means around their 10% and 90% points. Its count includes its share of the bonds, so a formally empty shell has one too.", "Energies are from the Fermi level, and states are counted down to −12 eV, or −17 for Y 4d, In 5s, In 5p and Si 3p. A shell may have gaps between its marks, so its centre is a mean and needn't be a level. Weight in a distant band can pull a mark far out, and the centre too.", "Densities of states are of both spins, and are converged to about 5%, except beside narrow peaks and in dips. Those at the Fermi level are averaged over about 0.1 eV, so beside a steep edge they take in its tail.", "The rest of the states lies in shells that aren't named, such as most elements' outer s, or in no orbital, as between the atoms. Most metals' empty p shells aren't projected on, so their neighbours' counts and shares take in part of that weight.", "The d shell of Y is wide enough to take in part of the neighbours' states, so its weight in the filled states and at the Fermi level can be too high.", "These states are calculated without spin–orbit coupling, which would split In 5p."], "values": {"filled_shells": {"Y 4d": {"electrons_per_atom": 2.1, "centre_eV": -2.59, "lower_mark_eV": -7.1, "upper_mark_eV": -0.4}, "Pd 4d": {"electrons_per_atom": 9.3, "centre_eV": -3.82, "lower_mark_eV": -4.8, "upper_mark_eV": -2.7}, "In 5s": {"electrons_per_atom": 1.0, "centre_eV": -6.62, "lower_mark_eV": -9.5, "upper_mark_eV": -2.2}, "In 5p": {"electrons_per_atom": 2.2, "centre_eV": -3.58, "lower_mark_eV": -8.1, "upper_mark_eV": -1.0}, "Si 3p": {"electrons_per_atom": 3.0, "centre_eV": -3.11, "lower_mark_eV": -6.2, "upper_mark_eV": -1.5}}, "states_at_the_fermi_level_per_eV_per_atom": 0.42, "mean_states_per_eV_per_atom_in_ranges_from_the_fermi_level": {"−1.5 to 0 eV": 0.33, "−0.3 to 0 eV": 0.45, "0 to 0.3 eV": 0.54, "0 to 1.5 eV": 0.58}, "shares_at_the_fermi_level_percent": {"Y 4d": 50, "In 5p": 19, "Si 3p": 10, "Pd 4d": 8, "In 5s": 6, "the rest": 8}, "states_at_the_fermi_level_per_eV_per_atom_of_its_element": {"Y 4d": 0.62, "Pd 4d": 0.29, "In 5s": 0.079, "In 5p": 0.23, "Si 3p": 0.18}}, "structure": {"cell": {"a": 7.23, "c": 4.31}, "sites": [["Y", "3f", 0.4122, 0, 0], ["Pd", "1a", 0, 0, 0], ["In", "3g", 0.7524, 0, 0.5], ["Si", "2d", "1/3", "2/3", 0.5]], "relaxed_in": "r²SCAN", "starting_structure": "a calculated one from the Alexandria database"}, "ground_state": {"method": "r²SCAN", "program": "our DFT code", "energy_above_hull_meV_per_atom": 55, "magnetic_order": "none"}, "notes_on_the_results": {"notes": ["Within 1.5 eV of the Fermi level the density of states, per eV and atom and averaged over about 0.1 eV, is highest (1.15) at +1.10 eV. It stays above half of that from +0.83 to +1.38 eV. Within 1.5 eV of the Fermi level it is lowest (0.18) at −0.80 eV."]}, "run_times": {"this_property": ["Our DFT code, r²SCAN single point with density of states (9 atoms, 288 k-points, 1,815-point k-mesh for the density of states): 20 s on 16 vCPUs (AMD EPYC)."]}}